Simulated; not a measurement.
{"formula": "Dy2CdS4", "space_group": "Fd-3m", "property": "electronic permittivity and Born charges", "method": {"name": "HSE06 perturbation theory, with the ions held, on the structure from r²SCAN+rVV10", "program": "our DFT code", "known_error": "In our tests of HSE06 on 19 crystals without moments, the electronic permittivity was typically 2% from the measured one, and at worst 35% too low, but no tested crystal had 4f in the core."}, "notes": ["The indices and the reflectance, at normal incidence, hold well below the gap and above the vibrations, and the polarisability is by Clausius and Mossotti's relation.", "Tensors have x along a and y in the plane of a and b, and a Born tensor is that of the atom at its site's listed position, with a row for each direction of the field.", "The structure's stability wasn't tested in HSE06.", "The remaining notes are on the crystal's structure and ground state.", "Dy is calculated as trivalent, with its 4f electrons held in the core, so their moment and levels are left out. Its PAW file is pslibrary's, regenerated with an added f projector that was set by agreement with VASP.", "The gap in r²SCAN+rVV10 is typically 20 to 30% too narrow, by our tests."], "caution": "Some of these results are doubtful; see the notes after them.", "structure": {"origin_choice": 2, "cell": {"a": 11.189}, "sites": [["Dy", "16c", 0, 0, 0], ["Cd", "8b", 0.375, 0.375, 0.375], ["S", "32e", 0.2433, 0.2433, 0.2433]], "relaxed_in": "r²SCAN+rVV10", "starting_structure": "a calculated one from the Materials Project"}, "values": {"electronic_permittivity": 5.35, "refractive_index": 2.31, "principal_refractive_indices": [2.313, 2.313, 2.313], "birefringence": 0.0, "reflectance_below_the_gap": 0.157, "electronic_polarisability_Å3_per_formula_unit": 24.7, "electronic_permittivity_tensor": [[5.35, 0, 0], [0, 5.35, 0], [0, 0, 5.35]], "born_charges_e": [{"site": "Dy", "mean": 3.7, "tensor": [[3.7, 0.4, 0.4], [0.4, 3.7, 0.4], [0.4, 0.4, 3.7]]}, {"site": "Cd", "mean": 2.6}, {"site": "S", "mean": -2.5, "tensor": [[-2.5, -0.21, -0.21], [-0.21, -2.5, -0.21], [-0.21, -0.21, -2.5]]}]}, "ground_state": {"method": "r²SCAN+rVV10", "program": "our DFT code", "energy_above_hull_meV_per_atom": 16, "magnetic_order_without_4f_moments": "none"}, "notes_on_the_results": {"notes": ["Where the gap without exact exchange is narrow or closed, as it is here, HSE06's electronic permittivity can be far off."]}, "run_times": {"this_property": ["Our DFT code, HSE06 single point (14 atoms, 3×3×3 k-mesh): 34 s on 16 vCPUs (AMD EPYC).", "Our DFT code, HSE06 DFPT permittivity and Born charges with their ground state (14 atoms, 3×3×3 k-mesh, 6×6×6 k-mesh for the field's response in a reduced basis, 2×2×2 k-mesh for the exact exchange in that response): 7.6 min on 32 vCPUs (AMD EPYC).", "Together these used 4.2 vCPU-hours."]}}